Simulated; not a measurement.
{"formula": "GeTe", "space_group": "Fm-3m", "property": "orbital make-up of the electronic states", "method": {"name": "r²SCAN+rVV10, with Löwdin's projections of the states", "program": "our DFT code", "known_error": "In our tests on 61 crystals, our DFT code and VASP agreed within 0.05 eV on a centre and 1 point on a share nine times in ten, but another choice of orbitals often changes a share by 10 to 60% of itself, and typically moves a centre by 0.1 eV, or by 0.3 for an early metal's d and 0.7 for a metal's p."}, "notes": ["Our DFT code projects the states on free atoms' orbitals, made orthogonal by Löwdin's method, and our own script averages over energy, so counts and shares are approximate.", "A shell's centre is the mean energy of the middle 80% of its filled states, over all its element's atoms, and its marks are the means around their 10% and 90% points. Its count includes its share of the bonds, so a formally empty shell has one too.", "Energies are from the valence-band top, and states are counted down to −17 eV. A shell may have gaps between its marks, so its centre is a mean and needn't be a level. Weight in a distant band can pull a mark far out, and the centre too.", "The shares of the highest filled and the lowest empty state are means over any states that are degenerate with them. Those within 0.3 eV can differ, since a flatter band nearby can outweigh that state.", "The rest of the states lies in shells that aren't named, such as most elements' outer s, or in no orbital, as between the atoms.", "These states are calculated without spin–orbit coupling, which would split Te 5p, and could mix or swap the make-up of the band edges.", "The remaining notes are on the crystal's structure and ground state.", "A real form can lie above another if it is made at high pressure or temperature. DFT can also misrank two forms, as r²SCAN puts rutile above anatase, and hcp Co above bcc.", "With spin–orbit coupling a gap in r²SCAN+rVV10 is usually too narrow, so it needn't be nearer the real one than the gap without."], "caution": "The crystal's structure or ground state is in some doubt; see the notes after the results.", "values": {"filled_shells": {"Ge 4s": {"electrons_per_atom": 1.9, "centre_eV": -7.71, "lower_mark_eV": -11.3, "upper_mark_eV": -1.6}, "Ge 4p": {"electrons_per_atom": 2.2, "centre_eV": null, "lower_mark_eV": null, "upper_mark_eV": -1.5}, "Te 5s": {"electrons_per_atom": 1.8, "centre_eV": -11.62, "lower_mark_eV": -13.1, "upper_mark_eV": -6.8}, "Te 5p": {"electrons_per_atom": 4.1, "centre_eV": -3.28, "lower_mark_eV": -7.5, "upper_mark_eV": -1.1}}, "shares_within_0.3_eV_of_the_valence_band_top_percent": {"Te 5p": 60, "Ge 4s": 27, "Ge 4p": 8, "Te 5s": 2, "the rest": 3}, "shares_within_0.3_eV_of_the_conduction_band_bottom_percent": {"Ge 4p": 90, "Te 5p": 5, "Te 5s": 1, "the rest": 3}, "shares_of_the_highest_filled_state_percent": {"Te 5p": 60, "Ge 4s": 37, "the rest": 3}, "shares_of_the_lowest_empty_state_percent": {"Ge 4p": 97, "the rest": 3}}, "structure": {"cell": {"a": 5.945}, "sites": [["Ge", "4a", 0, 0, 0], ["Te", "4b", 0.5, 0.5, 0.5]], "relaxed_in": "r²SCAN+rVV10", "starting_structure": "a calculated one from the Materials Project"}, "ground_state": {"method": "r²SCAN+rVV10", "program": "our DFT code", "energy_above_hull_meV_per_atom": 49, "magnetic_order": "none"}, "notes_on_the_results": {"notes": ["Part of Ge 4p lies far down, among the s bands, which pull its lower mark down to −10.9 eV, and can pull its centre too, which comes out at −4.16 eV, so neither is given as a value.", "The remaining notes are on the crystal's structure and ground state.", "The crystal lies 49 meV per atom above another structure of this formula, one from Alexandria in space group R-3m, whose strongest bonds, judged by their lengths, form layers.", "In r²SCAN+rVV10, a gap as narrow as this crystal's is often half the real one, or less."]}, "run_times": {"this_property": ["Our DFT code, r²SCAN+rVV10 single point with density of states (2 atoms, 9×9×9 k-mesh, 16×16×16 k-mesh for the density of states): 12 s on 4 vCPUs (Intel Xeon)."]}}